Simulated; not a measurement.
{"formula": "Cs6Au3HBr2", "space_group": "C2/m", "property": "Mössbauer parameters", "of": {"nucleus": "197Au"}, "method": {"name": "r²SCAN+rVV10", "program": "dft", "known_error": "Those of linear gold(I) were 11 to 38% too small, and those of square-planar gold(III) up to 1.9 mm/s off, most of all where the measured one is near zero."}, "notes": ["Spin–orbit coupling is left out, which can move the gradients at and beside Au. In our tests it moved some heavy elements' by next to nothing, and Bi's in Bi₂Se₃ by over half.", "Where the asymmetry is near 1, the signs and Vzz's axis say little.", "The line was fitted to shifts from −1.47 to +2.45 mm/s, so one outside that range may be further off.", "The remaining notes are on the crystal's structure and ground state.", "In our tests on compounds of Rh, Ir, Pd, Pt or Au with oxygen or a halogen, the gap in r²SCAN+rVV10 was typically 30 to 50% narrower than HSE06's, which may itself be too wide."], "values": {"sites": {"Au1": {"isomer_shift_mm_per_s": null, "quadrupole_splitting_mm_per_s": 0.23, "Vzz_1e21_V_per_m2": 1.94, "asymmetry": 0.79, "Vzz_axis": "at 42° to its shortest bond (to Cs)"}, "Au2": {"isomer_shift_mm_per_s": null, "quadrupole_splitting_mm_per_s": -0.14, "Vzz_1e21_V_per_m2": -1.17, "asymmetry": 0.95, "Vzz_axis": "at 49° to its shortest bond (to Cs)"}}}, "structure": {"cell": {"a": 8.616, "b": 14.857, "c": 8.705, "beta": 109.28}, "sites": [["Cs", "4i", 0.27, 0, 0.7464], ["Cs", "8j", 0.2334, 0.3442, 0.7365], ["Au", "2a", 0, 0, 0], ["Au", "4g", 0, 0.3218, 0], ["H", "2d", 0, 0.5, 0.5], ["Br", "4h", 0, 0.164, 0.5]], "relaxed_in": "r²SCAN+rVV10", "starting_structure": "a calculated one from the Alexandria database"}, "ground_state": {"method": "r²SCAN+rVV10", "program": "dft", "energy_above_hull_meV_per_atom": 82, "magnetic_order": "none"}, "notes_on_the_results": {"notes": ["The parameters are for atoms at rest. Velocities are for the γ ray of 77.3 keV. The splitting has the sign of eQVzz, for the ground level's tabulated quadrupole moment Q of +547 mb (Stone, IAEA, INDC(NDS)-0833, 2021). A site's number counts its element's sites in the structure's order.", "At Au1 the isomer shift comes out as +8.81 mm/s.", "At Au2 the isomer shift comes out as +8.77 mm/s.", "By Löwdin's projections in the DFT code, Au1's d orbitals hold 9.83 electrons, and dxy + dx²−y² − (dxz + dyz)/2 − dz² is +0.01, with z along the axis of Vzz; Au2's d orbitals hold 9.83 electrons, and dxy + dx²−y² − (dxz + dyz)/2 − dz² is 0.00, with z along the axis of Vzz. These counts move charge from anions to cations, so they compare only between sites with like neighbours, and to about 0.03 electron. A positive imbalance makes Vzz more positive, but uneven p orbitals, which aren't counted, often outweigh it.", "The isomer shift is against a source in Pt, from the density at the nucleus by a straight line that is fitted to the measured shifts of 12 sites. It misses those by nearly a fifth of their range, so the shift isn't given as a value."]}, "run_times": {"this_property": ["r²SCAN+rVV10 single point with electric field gradients (12 atoms, 84 k-points): 80 s on 4 vCPUs (Intel Xeon).", "r²SCAN+rVV10 single point (12 atoms, 84 k-points): 19 s on 16 vCPUs (Intel Xeon).", "Together these used 10 vCPU-minutes."]}}